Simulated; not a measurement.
{"formula": "V2MoMn3B4", "space_group": "Amm2", "property": "orbital make-up of the electronic states", "method": {"name": "r²SCAN, with Löwdin's projections of the states", "program": "our DFT code", "known_error": "In our tests on 61 crystals, our DFT code and VASP agreed within 0.05 eV on a centre and 1 point on a share nine times in ten, but another choice of orbitals often changes a share by 10 to 60% of itself, and typically moves a centre by 0.1 eV, or by 0.3 for an early metal's d and 0.7 for a metal's p."}, "notes": ["Our DFT code projects the states on free atoms' orbitals, made orthogonal by Löwdin's method, and our own script averages over energy, so counts and shares are approximate.", "A shell's centre is the mean energy of the middle 80% of its filled states, over all its element's atoms, and its marks are the means around their 10% and 90% points. Its count includes its share of the bonds, so a formally empty shell has one too.", "Energies are from the Fermi level, and states are counted down to −12 eV, or −17 for V 3d, Mo 4d and B 2p. A shell may have gaps between its marks, so its centre is a mean and needn't be a level. Weight in a distant band can pull a mark far out, and the centre too.", "Densities of states are of both spins, and are converged to about 5%, except beside narrow peaks and in dips. Those at the Fermi level are averaged over about 0.1 eV, so beside a steep edge they take in its tail.", "The rest of the states lies in shells that aren't named, such as most elements' outer s, or in no orbital, as between the atoms. Most metals' empty p shells aren't projected on, so their neighbours' counts and shares take in part of that weight.", "The remaining notes are on the crystal's structure and ground state.", "r²SCAN can give a metal moments that are too large, or that the real one lacks, and can choose the wrong order."], "values": {"filled_shells": {"V 3d": {"electrons_per_atom": 3.9, "centre_eV": -2.49, "lower_mark_eV": -5.7, "upper_mark_eV": -0.6}, "Mo 4d": {"electrons_per_atom": 5.3, "centre_eV": -3.39, "lower_mark_eV": -7.1, "upper_mark_eV": -0.8}, "Mn 3d": {"electrons_per_atom": 5.7, "centre_eV": -2.45, "lower_mark_eV": -4.8, "upper_mark_eV": -0.7}, "B 2p": {"electrons_per_atom": 2.7, "centre_eV": -4.25, "lower_mark_eV": -7.8, "upper_mark_eV": -1.9}}, "states_at_the_fermi_level_per_eV_per_atom": 0.39, "mean_states_per_eV_per_atom_in_ranges_from_the_fermi_level": {"−1.5 to 0 eV": 0.66, "−0.3 to 0 eV": 0.45, "0 to 0.3 eV": 0.34, "0 to 1.5 eV": 0.53}, "shares_at_the_fermi_level_percent": {"Mn 3d": 42, "V 3d": 34, "Mo 4d": 11, "B 2p": 9, "the rest": 5}, "states_at_the_fermi_level_per_eV_per_atom_of_its_element": {"V 3d": 0.67, "Mo 4d": 0.43, "Mn 3d": 0.54, "B 2p": 0.085}}, "structure": {"cell": {"a": 3.069, "b": 8.03, "c": 7.887}, "sites": [["V", "4d", 0, 0.1776, 0], ["Mo", "2a", 0, 0, 0.3263], ["Mn", "2a", 0, 0, 0.6813], ["Mn", "4e", 0.5, 0.2471, 0.7519], ["B", "2b", 0.5, 0, 0.1084], ["B", "2b", 0.5, 0, 0.8846], ["B", "4e", 0.5, 0.1135, 0.5105]], "relaxed_in": "r²SCAN", "starting_structure": "a calculated one, made by putting other elements into a structure from the Materials Project or the Crystallography Open Database and relaxing it with the learned potential PET-OMat"}, "ground_state": {"method": "r²SCAN", "program": "our DFT code", "energy_above_hull_meV_per_atom": 34, "magnetic_order": "ferrimagnetic"}, "notes_on_the_results": {"notes": ["Within 1.5 eV of the Fermi level the density of states, per eV and atom and averaged over about 0.1 eV, is highest (0.96) at −1.25 eV. Within 1.5 eV of the Fermi level it is lowest (0.32) at +0.20 eV."]}, "run_times": {"this_property": ["Our DFT code, r²SCAN single point with density of states (10 atoms, 588 k-points, 3,024-point k-mesh for the density of states, spin-polarised): 1.9 min on 16 vCPUs (AMD EPYC)."]}}